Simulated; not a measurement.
{"formula": "K3PuSb2Te6", "space_group": "C2/m", "property": "Bader charges", "method": {"name": "r²SCAN+rVV10, with Bader's analysis of the density", "program": "our DFT code", "known_error": "In our tests on over 100 crystals, our DFT code's and VASP's mean charges of an element differed by 0.01 e in the median, and by about 0.3 e at most, in perchlorates, where our DFT code's match a calculation with all the electrons."}, "notes": ["A Bader charge is not an oxidation state: in a salt it's usually smaller, and in an alloy it also counts how the atoms share the space.", "Our own script averages the atoms' charges, and gives any maximum of the density on a bond between two like atoms of a non-metal or metalloid to those atoms.", "The values leave out spin–orbit coupling.", "The remaining notes are on the crystal's structure and ground state.", "A partly filled 5f shell has several states in r²SCAN, and a calculation can end in one that is up to 0.1 eV per atom above the lowest, with another gap and another ranking of the magnetic orders.", "Spin–orbit coupling, which is left out, splits the 5f bands of plutonium, and may change the band gap markedly.", "With moments on an open 5f shell, the gap in r²SCAN+rVV10 was typically one to two thirds of HSE06's in our tests, both without spin–orbit coupling, which may narrow them.", "r²SCAN+rVV10 can choose the wrong magnetic order, or give one to a crystal that really has none."], "caution": "The crystal's structure or ground state is in some doubt; see the notes after the results.", "values": {"mean_charges_e": {"K": 0.79, "Pu": 1.61, "Sb": 0.75, "Te": -0.91}, "mean_basin_volumes_Å3": {"K": 22.7, "Pu": 23.7, "Sb": 25.3, "Te": 47.6}}, "structure": {"cell": {"a": 7.808, "b": 13.526, "c": 8.52, "beta": 107.91}, "sites": [["K", "2a", 0, 0, 0], ["K", "4g", 0, 0.334, 0], ["Pu", "2d", 0, 0.5, 0.5], ["Sb", "4h", 0, 0.1672, 0.5], ["Te", "4i", 0.2305, 0, 0.7118], ["Te", "8j", 0.2399, 0.3303, 0.71]], "relaxed_in": "r²SCAN+rVV10", "starting_structure": "a calculated one from the Alexandria database"}, "ground_state": {"method": "r²SCAN+rVV10", "program": "our DFT code", "energy_above_hull_meV_per_atom": 4, "magnetic_order": "antiferromagnetic", "kind_of_order_is_decided_in_this_method": false}, "notes_on_the_results": {"notes": ["The remaining notes are on the crystal's structure and ground state.", "The ground state's moments on plutonium are the spins alone, without the orbital moments that spin–orbit coupling brings. The real moments on plutonium, and their order, may be quite different, or they may vanish.", "The magnetic order is undecided, since the lowest states are too close to rank with confidence.", "The gap depends on the order: in r²SCAN+rVV10 and on the same k-points, another state, with a net moment of 5.0 μB per formula unit, has a gap that is 0.07 eV narrower."]}, "run_times": {"this_property": ["Our DFT code, r²SCAN+rVV10 single point with Bader charges (24 atoms, 80 k-points, spin-polarised): 17 min on 16 vCPUs (Intel Xeon)."]}}